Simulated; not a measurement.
{"title": "Selective deposition: a molecule's loss from a full layer of SiMe₃(NMe₂) [(dimethylamino)trimethylsilane] on W(110), with half a layer of O in threefold hollows (2×1), by heat", "notation": "A star marks what is bound to the surface. Where an atom or a bond is called the face's, it may be the layer's.", "scope": "Only a few sorts of loss were searched, and “the by-product” is whatever leaves the layer. The molecule's going back as it came isn't among them. What a scission leaves on the metal wasn't followed further.", "series": [{"series": "Selective deposition: a molecule's loss from a layer of SiMe₃(NMe₂) [(dimethylamino)trimethylsilane] on each surface, by heat", "what_changes": "the surface"}, {"series": "Selective deposition: a molecule's loss from a layer of each inhibitor on W(110), with half a layer of O in threefold hollows (2×1), by heat", "what_changes": "the inhibitor"}], "method": {"slab": "The slab was cut from the bulk crystal, with 4 atomic layers. The lowest 2 are held at the bulk's places. Its pattern was then repeated in a wider cell. It carries a layer of SiC₃H₉ and C₂H₆N from SiMe₃(NMe₂), held by Si–O bonds (SiMe₃(NMe₂) → SiC₃H₉* + C₂H₆N*), with 2 in the cell, or 1.2 per nm². Learned potentials proposed that packing, and it's full by our own criterion. For each sort of loss up to three molecules were tried, from the half that the potential finds better held (or the nearest pairs, for a disulfide), and the easiest is given. A weaker one may go sooner, and the last ones later. For this record DFT relaxed all but the 48 held atoms of the slab's 152 (W₉₆Si₂C₁₀H₃₀N₂O₁₂), in a periodic cell of 13.78 by 12.94 Å at 108° (1.70 nm²) that is 27.5 Å high.", "dft": "Plane-wave PAW DFT, with a cutoff of 540 eV (around which the plane waves fade out), a 2×2 mesh of k-points shifted from Γ by 0.5 and 0.5 of a step, Gaussian smearing of 0.2 eV and a dipole correction. Structures were converged on r²SCAN+rVV10's own forces, to 0.03 eV/Å unless a doubt says otherwise, by our optimiser, in which a learned potential only chooses the next point. Each energy is then a single point with a search for lower electronic states, magnetic ones included. The values in optB88-vdW, rev-vdW-DF2 and RPBE are such single points on r²SCAN+rVV10's structures, and not those methods' own minima or saddles. RPBE has no dispersion term, so can put a state that dispersion binds, as it does a large adsorbed molecule, far too high.", "search_for_reactions": "The sorts of reaction were chosen by rule, from the molecule's groups and the face's sites. Each was searched with the potential PET-MAD (PET-MAD-S 1.6, learned from r²SCAN without spin), with D3(BJ) added, from many conformers at a few sites of each kind, by climbing from half-made bonds and by driving them. DFT followed the likeliest paths of the likeliest sorts, going by their tops and by how firmly their products are held. A product is its own path's, and a lower one may lie at another site. A saddle has a negative curvature in DFT, and was followed down on both sides. No barrier was searched for between the layer and a path's own start. A lower path, or another reaction altogether, may exist.", "warnings": "The optimiser's points go through the program's interface for dynamics, which can warn of a trajectory's energy whenever the search jumps to an unrelated structure. A real change of electronic state at a given structure shows against its single point, and is then listed as a doubt.", "states": "All of these are r²SCAN+rVV10's, unless a key names another method. An atom's number is its place in the cell, and a bonded neighbour is any atom within about 1.3 times the sum of the covalent radii, which at a saddle can be a mere contact. Energies count from the surface before the step, with any arriving gas far away. An imaginary wavenumber is from DFT's curvature along a direction that the optimiser's model gave, so its size is a lower limit. The dipole is the whole cell's, and is positive where its positive end is on top. Lists of vibrations hold the other atoms still, and so can give a smaller imaginary one. Positions are those of the molecule and the atoms that hold it, with the vacuum along +z."}, "known_errors": ["This method's transition states missed our check against measurements: r²SCAN+rVV10 put 18 of 19, mostly of small molecules on silicon and metals, lower against the gas than experiments do, and was off by 0.38 eV on average (76% of their mean size, or 3.7 decades in a rate at 250 °C), and rev-vdW-DF2 by 0.30 eV (59%). A second check judged r²SCAN+rVV10's mean errors by pass marks that we fixed beforehand. Its measurements are mostly of small molecules, and its desorptions mostly of weakly bound ones, near 200 K. The 55 free-energy barriers to desorption from metals were 22% off, mostly too high, which passes, but is no better than guessing one value for all (rev-vdW-DF2 was 30% off, mostly too low, and misses). Without Au and Ag r²SCAN+rVV10's error is 32%, which would miss. The 31 on bare oxides and graphite were 18% off, which passes (rev-vdW-DF2 was 29% off, and misses). The 20 prefactors of desorption were 1.5 decades off, mostly too high, which only just passes, but is no better than guessing one value for all. The 16 free-energy barriers to a first reaction on metals were 26% off, mostly too low, which misses (rev-vdW-DF2 was 26% off, mostly too low, and misses). The 14 free-energy barriers to a layer's decomposition on metals were 51% off, mostly too high, which misses, and is no better than guessing one value for all (rev-vdW-DF2 was 50% off, and misses). The worst was four times too high, in a perfect layer that left its fragments no free site, and 3 more layers gave no value. The 10 chances that a precursor reacts at a collision were 4.2 decades off, too high in 8, which misses, and is no better than guessing one value for all (rev-vdW-DF2 was 4.0 decades off, too high in 8, and misses). About half of those references are our estimates from the dose that saturates a face, whereas the calculation is for its best site. The 12 chances that H₂ or CH₄ reacts at a collision with a metal were 1.6 decades off, too high in 12, which passes (rev-vdW-DF2 was 1.0 decades off, too high in 10, and passes). The 43 full layers' densities were 27% off, which misses. On metals the outcome was right for 42 of 43 molecules that react on heating, and 18 of 27 that leave whole, which misses. Another 5 of its slowest cases hadn't ended. No rate was checked for a precursor of Mo, Ru or Hf, on a native oxide, or for any precursor on a layer.", "Outside the rates, energies are electronic ones, extrapolated to no smearing, with no zero-point, thermal or entropy terms and no spin–orbit coupling. They hold for this slab and coverage, and the slab's size wasn't varied for this case.", "The layer is one small, perfect patch, and its neighbours' rearranging adds noise to every energy. A molecule beside a gap, a step or an earlier loss may go much sooner. One that has made further bonds to the face or to its neighbours, which this layer leaves out, may go much later.", "These are calculated steps on ideal slabs, and no forecast of whether or where a film grows, even where the methods agree. A rule that we built on such steps called 22 of 50 published cases of selective deposition rightly (44%), where always saying “no selectivity” gets 25."], "doubts": ["Only the scission of one of each molecule's Si–C bonds was searched. Its other bonds may part far sooner.", "Some of these results are doubtful; see the notes after them."], "reactions": [{"sort": "Si–C scission", "equation": "C₃H₉Si* → CH₃* + C₂H₆Si*", "reacting_bonds": {"where_the_path's_search_began": "with the C brought to a W atom bonded to two O and ten W, for the first molecule that was tried", "bonds_to_break": ["Si109–C114"], "pairs_that_the_search_drew_together": ["C114–W89"]}, "outcome": "Two saddles were found on the path.", "values": [{"quantity": "energy of the highest saddle, from the surface before it", "eV": {"r²SCAN+rVV10": 1.88, "optB88-vdW": 1.88, "rev-vdW-DF2": 1.78, "RPBE": 1.86}, "agreement": "The slab's 3 methods with dispersion agree on the sign, and span 0.10 eV, or 5% of r²SCAN+rVV10's value. RPBE, without dispersion, has the same sign as r²SCAN+rVV10."}, {"quantity": "reaction energy with all the products on the surface, from the surface before it", "eV": {"r²SCAN+rVV10": 0.58, "optB88-vdW": 0.78, "rev-vdW-DF2": 0.61, "RPBE": 0.92}, "agreement": "The slab's 3 methods with dispersion agree on the sign, and span 0.20 eV, or 34% of r²SCAN+rVV10's value. RPBE, without dispersion, has the same sign as r²SCAN+rVV10."}], "states": [{"state": "the path's start", "is": "a minimum", "energy_eV": 0.05, "lengths_Å": {"Si109–C114": 1.85, "C114–W89": 4.18}}, {"state": "saddle 1", "is": "a saddle", "energy_eV": 0.55, "lengths_Å": {"Si109–C114": 1.86, "C114–W89": 3.97}, "imaginary_wavenumber_per_cm": 95, "bonded_neighbours_Å": {"W89": "O108 2.03, 10 W at 2.64 to 3.17", "Si109": "O101 1.66, C118 1.86, C110 1.86, C114 1.86", "C114": "H115 1.09, H117 1.09, H116 1.09, Si109 1.86"}, "bader_charges_e": {"W89": 0.39, "Si109": 3.05, "C114": -0.76}, "work_function_eV": 3.72, "dipole_e_Å": 1.3, "other_bonds_since_the_reactants": "W85–O101 and W89–O101 parted"}, {"state": "intermediate 1", "is": "a minimum", "energy_eV": 0.42, "lengths_Å": {"Si109–C114": 1.86, "C114–W89": 3.9}, "other_bonds_since_the_reactants": "W85–O101 and W89–O101 parted"}, {"state": "saddle 2", "is": "a saddle", "energy_eV": 1.88, "lengths_Å": {"Si109–C114": 2.14, "C114–W89": 2.53}, "imaginary_wavenumber_per_cm": 251, "bonded_neighbours_Å": {"W89": "O108 2.14, C114 2.53, 10 W at 2.61 to 3.25, Si109 2.83", "Si109": "O101 1.68, C118 1.88, C110 1.88, C114 2.14, W89 2.83", "C114": "H116 1.09, H115 1.10, H117 1.10, Si109 2.14, W89 2.53"}, "bader_charges_e": {"W89": 0.37, "Si109": 2.7, "C114": -0.62}, "work_function_eV": 3.76, "dipole_e_Å": 1.26, "other_bonds_since_the_reactants": "W85–O101 and W89–O101 parted"}, {"state": "the path's end", "is": "a minimum", "energy_eV": 0.58, "lengths_Å": {"Si109–C114": 3.44, "C114–W89": 2.48}, "bonded_neighbours_Å": {"W89": "O108 2.12, C114 2.48, 10 W at 2.68 to 3.30, Si109 2.87", "Si109": "O101 1.71, C110 1.88, C118 1.88, W77 2.72, W89 2.87, W85 3.10", "C114": "H117 1.09, H115 1.10, H116 1.11, W76 2.22, W89 2.48"}, "bader_charges_e": {"W89": 0.55, "Si109": 2.11, "C114": -0.48}, "work_function_eV": 3.76, "dipole_e_Å": 1.26, "other_bonds_since_the_reactants": "W73–O101, W76–C114, W77–Si109 and W89–Si109 formed, and W85–O101 and W89–O101 parted"}], "vibrations_at_its_top": {"method": "r²SCAN+rVV10, harmonic, with imaginary wavenumbers written as negative", "moving_atoms": "CH4OSi", "zero_point_energy_less_the_reactants_eV": -0.05, "wavenumbers_per_cm": [3118, 2962, 2956, 2922, 1468, 1390, 1222, 1064, 1013, 769, 725, 600, 555, 495, 406, 328, 297, 245, 235, 203, -183]}, "positions_Å": {"saddle 2": "W89 4.02 7.29 12.81; O101 1.58 6.35 14.71; Si109 2.84 7.24 15.39; C110 3.36 6.07 16.77; C114 4.89 7.81 15.14; H115 5.46 8.68 14.77; H116 5.55 6.99 15.39; H117 4.55 8.26 16.09; C118 2.13 8.77 16.20", "the path's end": "W76 6.40 8.22 12.76; W77 1.37 6.16 12.61; W85 2.22 9.27 12.59; W89 3.91 7.21 12.86; O101 0.44 7.06 14.31; Si109 1.99 7.32 14.98; C110 2.19 5.91 16.21; C114 5.32 8.10 14.69; H115 6.21 7.62 15.14; H116 4.49 7.44 15.02; H117 5.15 9.06 15.18; C118 2.13 8.83 16.10"}}], "rates": {"about": "Rates are by transition-state theory, from each named method's energies on r²SCAN+rVV10's structures, with a value for each temperature. The spread is the range of the methods' logarithms. rev-vdW-DF2 and optB88-vdW are close kin, so their agreement shows little. Gases are ideal, with their translation, rigid rotation, symmetry number and spin. Calculated vibrations are r²SCAN+rVV10's harmonic ones, of the whole molecule and of the surface's light atoms that it engages. A small imaginary one counts as real, and any under 50 cm⁻¹ is raised to that. Estimated vibrations come from a rule of ours, which turns a gas's rigid motions into soft vibrations and is fitted to calculated ones, so their prefactors are only typical ones. On 919 calculated states, most of them outside that fit, it misses the free energy's thermal part by 12% on average (about 13-fold in a rate at 280 °C), and by far more with bulky ligands, so it's shifted to match a like calculated state where there is one. “At once” marks a constant over kT/h, about 10¹³ s⁻¹, where this theory fails and no spread is given. A reaction's rate is how fast an unreacted site is converted for good, if that were its only reaction. A product can fall back until its by-product leaves, or until a further step uses it up, which is assumed to take a second. Only the time that a site spends unreacted is counted, so a rate can exceed that step's. Tunnelling, other conformers and a weakly bound molecule's free gliding are left out, so the spread isn't the whole error. These are single steps on an ideal face, and not rates of growth.", "celsius": [150, 250, 350, 450], "reactions": [{"equation": "C₃H₉Si* → CH₃* + C₂H₆Si*", "note": "By r²SCAN+rVV10 at 250 °C its product mostly falls back, so its rate rests on the assumed further step, and would be higher if that is quicker, as when its parts move apart on the metal or one of them desorbs.", "vibrations": "calculated and estimated", "over_its_transition_state": {"log10_prefactor_per_second_at_250_C": 12.9, "arrhenius_activation_energy_eV_at_250_C": {"r²SCAN+rVV10": 1.85, "rev-vdW-DF2": 1.76, "optB88-vdW": 1.85}, "log10_rate_constant_per_second": {"r²SCAN+rVV10": [-9.2, -4.9, -2.1, 0.0], "rev-vdW-DF2": [-8.0, -4.0, -1.3, 0.6], "optB88-vdW": [-9.1, -4.9, -2.1, 0.0], "spread": [1.2, 0.9, 0.8, 0.6]}}, "log10_reverse_rate_constant_per_second": {"r²SCAN+rVV10": [-2.5, 0.6, 2.6, 4.2], "rev-vdW-DF2": [-1.0, 1.8, 3.6, 5.0], "optB88-vdW": [-0.1, 2.5, 4.2, 5.5], "spread": [2.4, 1.9, 1.6, 1.3]}, "log10_rate_of_first_reaching_its_product_per_site_per_second": {"r²SCAN+rVV10": [-9.2, -4.9, -2.1, 0.0], "rev-vdW-DF2": [-8.0, -4.0, -1.3, 0.6], "optB88-vdW": [-9.1, -4.9, -2.1, 0.0], "spread": [1.2, 0.9, 0.8, 0.6]}, "log10_rate_per_site_per_second": {"r²SCAN+rVV10": [-9.2, -5.6, -4.7, -4.2], "rev-vdW-DF2": [-8.1, -5.8, -5.0, -4.4], "optB88-vdW": [-9.4, -7.4, -6.3, -5.5], "spread": [1.3, 1.8, 1.6, 1.3]}}]}, "notes_on_the_results": {"doubts": ["In C₃H₉Si* → CH₃* + C₂H₆Si* nothing was followed to the gas. Its products lie where the path ended, which may be far above their lowest places. So the molecule may decompose nearly as fast as it crosses that top."]}, "run_times": ["r²SCAN+rVV10 relaxation, with the learned potential PET-MAD choosing the steps (152 atoms): 280 s on 16 vCPUs (AMD EPYC).", "r²SCAN+rVV10 single point, with a search for lower electronic states, 6 runs (152 atoms): 1,256 to 2,991 s each on 16 vCPUs (AMD EPYC, Intel Xeon).", "search for the step's paths with the learned potential PET-MAD and D3(BJ) (152 atoms): 3,527 s on 32 vCPUs (AMD EPYC).", "r²SCAN+rVV10 search for saddles and their ends in the DFT code, with the learned potential PET-MAD choosing the steps (152 atoms): 6,497 s on 16 vCPUs (AMD EPYC).", "rev-vdW-DF2 single point, with a search for lower electronic states (152 atoms): 1,157 s on 16 vCPUs (Intel Xeon).", "optB88-vdW single point, with a search for lower electronic states (152 atoms): 1,177 s on 16 vCPUs (Intel Xeon).", "RPBE single point, with a search for lower electronic states (152 atoms): 876 s on 16 vCPUs (Intel Xeon).", "rev-vdW-DF2 single points on 3 structures in the DFT code, with a search for lower electronic states (152 atoms): 4,703 s on 16 vCPUs (Intel Xeon).", "optB88-vdW single points on 3 structures in the DFT code, with a search for lower electronic states (152 atoms): 3,254 s on 16 vCPUs (Intel Xeon).", "RPBE single points on 3 structures in the DFT code, with a search for lower electronic states (152 atoms): 1,368 s on 16 vCPUs (AMD EPYC).", "r²SCAN+rVV10 force constants by finite differences in the DFT code, 2 runs (152 atoms): 2,358 to 7,107 s each on 16 vCPUs (AMD EPYC, Intel Xeon)."]}